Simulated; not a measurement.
{"material": "HfO2 with Ca on 3.12% of the cation sites and compensating vacancies on 1.56% of the O sites, as a (111) film at +3% biaxial strain", "wanted": "its permittivity, stiffness and piezoelectric constants", "series": ["Fluorite oxides with 1 Ca on cation sites and 1 anion vacancy, in a cell of 32 formula units, as a (111) film at +3% strain: the host changes", "HfO2 with 1 X on cation sites and 1 anion vacancy, in a cell of 32 formula units, as a (111) film at +3% strain: the element X changes", "HfO2 with 1 Ca on cation sites and 1 anion vacancy, in a cell of 32 formula units, as a (111) film: the strain changes"], "method": "Plane-wave PAW DFT in our DFT code, at 0 K, in a neutral periodic cell of 32 formula units, Hf31CaO63, with a smooth cutoff centred at 570 eV (510 in HSE06). Structures were searched with the learned potential PET-MAD, and relaxed on the forces of r²SCAN+rVV10. The cations are in one fixed quasi-random arrangement. Vacancies and guest anions are on the lowest sites that a search of each stress-free phase found. The search for the tetragonal phase leans against forms in which Hf and Zr lose their eighth bond, so such a form can lie lower. The film is a bulk cell with no surfaces, whose plane is held at this strain from the same composition's stress-free polar phase (positive is tensile). It can stretch and shear out of that plane. The other phases are clamped to that plane, each in the lowest of the orientations that fit it best. One that wasn't found may last in an orientation that fits less well. Values in r²SCAN, PBEsol and LDA are each relaxed again in that functional, on its own lattice. Gaps are between the last filled and the first empty level on four k-points that include Γ, after a search for lower electronic states, and HSE06's are on the r²SCAN+rVV10 structures. Optical permittivities and Born charges are by perturbation theory, on k-points that our DFT code refines. The ions' harmonic response, the stiffness and the Berry phases are by finite differences on the k-point (¼, ¼, ¼).", "definitions": "Permittivities are relative and at fixed strain, stiffnesses are at fixed field, and piezoelectric constants are the proper ones. All are those of one domain, with no part from moving walls, hopping defects or a change of phase. Axes 1, 2 and 3 are x, y and z, which lie along or near each cell's a, b and c. In the polar phase a is the long axis, and c points along the polarisation as counted from the fluorite structure. The tetragonal phase has a cell like the fluorite's, and its fourfold axis is that of its largest shift, which is usually a. d33f is along the normal of the film, with the plane across it clamped. A mean is a third of the trace. Stiffnesses are the slopes of the stress in the strained state, and C13 is that of σ3. The effective polar frequency is that at which one vibration with all the Born charges' strength would give the ions' part of the permittivity. The shifts are means along axis 3, for a field or a strain along it, and linearity is tested only there. Coordinations are Hoppe's effective ones.", "known_errors": ["Mean errors of r²SCAN+rVV10 against measurements at room temperature, with marks that were set beforehand: monoclinic and polar fluorites' static permittivity, 17% on 4 values (mark 25%); bulk yttria-stabilised zirconia's static permittivity, 21% on 4 values (mark 20%) and 44% on 1 change with doping, which misses; doped tetragonal and cubic films' static permittivity, 41% on 6 values (mark 25%), which misses; yttria-stabilised zirconia's optical permittivity, 9% on 1 value (mark 10%).", "For HfO2 and its alloys alone, the sizes were off by these amounts: static permittivity −31 to +145% (8 values).", "For ZrO2 and its alloys alone, the sizes were off by these amounts: static permittivity −11 to +27% (6 values); optical permittivity +9% (1 value).", "Laboratories differ by up to about half on these permittivities. Stiffnesses, piezoelectric constants, strained films and uncompensated vacancies weren't checked against measurements.", "Against denser k-meshes, in one or two doped cells, the semilocal permittivities, stiffnesses and e33 moved by 0.2% at most, and the shears' e by under 2%, but the one k-point splits tetragonal HfO2's two equal principal values by up to 6%.", "In 16 polar cells VASP, along our DFT code's patterns of shifts, differed on average by 2.9% in the ions' part of ε33, 3.7% in e33 and 0.6% in C33.", "In 3 doped hafnias, the standard deviation between two or three quasi-random arrangements was 0 to 2% in the monoclinic phase's mean static permittivity, 1 to 5% in the polar one's, 18 to 39% in the tetragonal one's and 7 to 43% in e33.", "In 5 doped zirconias, the standard deviation between two or three quasi-random arrangements was 0 to 1% in the monoclinic phase's mean static permittivity, 1 to 10% in the polar one's, 2 to 7% in the tetragonal one's and 3 to 32% in e33."], "doubts": ["Some of these results are doubtful; see the notes after them."], "phases": {"polar orthorhombic (Pca2₁)": {"mean_static_permittivity": {"r²SCAN+rVV10": 25.8, "r²SCAN": 27.5, "PBEsol": 27.7, "LDA": 25.6}, "static_permittivity_normal_to_the_film": {"r²SCAN+rVV10": 24.5, "r²SCAN": 24.8, "PBEsol": 26.2, "LDA": 24.7}, "static_permittivity_11_22_33": {"r²SCAN+rVV10": [20.8, 27.5, 29.2], "r²SCAN": [20.8, 29.2, 32.4], "PBEsol": [22.3, 29.9, 30.8], "LDA": [21.4, 27.9, 27.4]}, "mean_optical_permittivity": {"r²SCAN+rVV10": 4.65, "r²SCAN": 4.61, "PBEsol": 5.05, "LDA": 5.08}, "e33_C_per_m2": {"r²SCAN+rVV10": -1.42, "r²SCAN": -2.13, "PBEsol": -1.39, "LDA": -1.1}, "e31_C_per_m2": {"r²SCAN+rVV10": -2.77, "r²SCAN": -4.55, "PBEsol": -2.74, "LDA": -1.78}, "e32_C_per_m2": {"r²SCAN+rVV10": -1.94, "r²SCAN": -2.55, "PBEsol": -1.93, "LDA": -1.53}, "e15_C_per_m2": {"r²SCAN+rVV10": -0.43, "r²SCAN": -0.68, "PBEsol": -0.44, "LDA": -0.24}, "e24_C_per_m2": {"r²SCAN+rVV10": 0.74, "r²SCAN": 0.53, "PBEsol": 0.8, "LDA": 0.93}, "d33f_pm_per_V": {"r²SCAN+rVV10": 3.29, "r²SCAN": 1.31, "PBEsol": 4.08, "LDA": 3.71}, "C11_C22_C33_GPa": {"r²SCAN+rVV10": [232, 370, 374], "r²SCAN": [127, 348, 347], "PBEsol": [219, 352, 357], "LDA": [295, 383, 386]}, "C23_C13_C12_GPa": {"r²SCAN+rVV10": [108, 55, 86], "r²SCAN": [88, 3, 39], "PBEsol": [104, 55, 82], "LDA": [120, 87, 115]}, "C44_C55_C66_GPa": {"r²SCAN+rVV10": [72, 45, 88], "r²SCAN": [70, 25, 82], "PBEsol": [65, 39, 81], "LDA": [73, 57, 95]}, "gap_eV": {"r²SCAN+rVV10": 4.15, "r²SCAN": 4.22, "PBEsol": 3.71, "LDA": 3.7, "HSE06": 5.29}, "lattice_constants_A": {"r²SCAN+rVV10": [5.303, 5.086, 5.108], "r²SCAN": [5.328, 5.098, 5.122], "PBEsol": [5.299, 5.086, 5.105], "LDA": [5.243, 5.046, 5.06]}, "what_explains_them_in_r²SCAN+rVV10": {"angles_deg": [92.2, 92.2, 91.9], "volume_per_cation_site_A3": 34.37, "density_g_per_cm3": 9.935, "by_element": {"Ca": {"coordination": 5.9, "bond_A": 2.321, "bader_charge_e": 1.58, "mean_born_charge_e": 2.52, "shift_against_O_pm_per_MV_per_cm": 1.12, "shift_against_O_pm_per_percent_of_strain": -1.84}, "Hf": {"coordination": 6.5, "bond_A": 2.137, "bader_charge_e": 2.73, "mean_born_charge_e": 5.17, "shift_against_O_pm_per_MV_per_cm": 1.07, "shift_against_O_pm_per_percent_of_strain": -1.01}, "O": {"coordination": 3.3, "bond_A": 2.141, "bader_charge_e": -1.37, "mean_born_charge_e": -2.58}}, "mean_stress_in_the_plane_GPa": 8.9, "anions'_mean_polar_shift_A": 0.237, "vacancies'_and_guest_anions'_sites": [{"what": "anion vacancy", "bonded_sites": ["Ca", "Hf", "Hf"], "nearest_dopant_A": 2.0}], "effective_polar_frequency_per_cm": 265, "ions'_part_of_the_permittivity_33": {"linear": 24.5, "between fields of ±1 MV/cm": 24.6}, "with_the_ions_clamped": {"e33_C_per_m2": 0.55, "C33_GPa": 424}, "ions'_part_of_e33_C_per_m2": {"linear": -1.97, "between strains of ±0.5%": -1.98}}}, "tetragonal (P4₂/nmc)": {"orientation": "It has its fourfold axis at about 55° to the film's normal.", "mean_static_permittivity": {"r²SCAN+rVV10": 25.1, "r²SCAN": 26.1, "PBEsol": 26.6, "LDA": 25.0}, "static_permittivity_normal_to_the_film": {"r²SCAN+rVV10": 22.1, "r²SCAN": 22.8, "PBEsol": 23.5, "LDA": 22.1}, "static_permittivity's_principal_values": {"r²SCAN+rVV10": [20.7, 24.7, 29.8], "r²SCAN": [21.3, 25.8, 31.3], "PBEsol": [22.1, 26.2, 31.5], "LDA": [21.1, 24.6, 29.3]}, "mean_optical_permittivity": {"r²SCAN+rVV10": 4.67, "r²SCAN": 4.64, "PBEsol": 5.06, "LDA": 5.08}, "gap_eV": {"r²SCAN+rVV10": 4.47, "r²SCAN": 4.5, "PBEsol": 3.93, "LDA": 3.89, "HSE06": 5.63}, "lattice_constants_A": {"r²SCAN+rVV10": [5.138, 5.192, 5.098], "r²SCAN": [5.15, 5.208, 5.112], "PBEsol": [5.134, 5.188, 5.096], "LDA": [5.092, 5.14, 5.053]}, "share_of_Hf_and_Zr_with_eight_bonds_of_those_that_vacancies_allow": {"r²SCAN+rVV10": 0.15, "r²SCAN": 0.15, "PBEsol": 0.15, "LDA": 0.15}, "what_explains_them_in_r²SCAN+rVV10": {"angles_deg": [91.1, 94.3, 92.7], "volume_per_cation_site_A3": 33.86, "density_g_per_cm3": 10.086, "by_element": {"Ca": {"coordination": 5.9, "bond_A": 2.312, "bader_charge_e": 1.59, "mean_born_charge_e": 2.53, "shift_against_O_pm_per_MV_per_cm": 0.9}, "Hf": {"coordination": 6.6, "bond_A": 2.138, "bader_charge_e": 2.73, "mean_born_charge_e": 5.16, "shift_against_O_pm_per_MV_per_cm": 0.82}, "O": {"coordination": 3.4, "bond_A": 2.143, "bader_charge_e": -1.37, "mean_born_charge_e": -2.58}}, "mean_stress_in_the_plane_GPa": 5.6, "anions'_mean_tetragonal_shift_along_a_b_c_A": [0.01, 0.28, 0.01], "vacancies'_and_guest_anions'_sites": [{"what": "anion vacancy", "bonded_sites": ["Ca", "Hf", "Hf", "Hf"], "nearest_dopant_A": 2.2}], "effective_polar_frequency_per_cm": 269, "ions'_part_of_the_permittivity_33": {"linear": 20.4, "between fields of ±1 MV/cm": 20.4}}}, "monoclinic (P2₁/c)": {"orientation": "It has its long axis (when stress-free) at about 55° to the film's normal, its twofold axis at about 55° to the film's normal and the normal within its obtuse angle.", "mean_static_permittivity": {"r²SCAN+rVV10": 18.3, "r²SCAN": 18.7, "PBEsol": 19.3, "LDA": 18.3}, "static_permittivity_normal_to_the_film": {"r²SCAN+rVV10": 18.8, "r²SCAN": 19.2, "PBEsol": 19.7, "LDA": 18.8}, "static_permittivity's_principal_values": {"r²SCAN+rVV10": [15.1, 19.2, 20.5], "r²SCAN": [15.2, 19.6, 21.2], "PBEsol": [15.7, 20.3, 21.7], "LDA": [15.1, 19.4, 20.5]}, "mean_optical_permittivity": {"r²SCAN+rVV10": 4.63, "r²SCAN": 4.59, "PBEsol": 5.01, "LDA": 5.04}, "gap_eV": {"r²SCAN+rVV10": 4.12, "r²SCAN": 4.24, "PBEsol": 3.71, "LDA": 3.62, "HSE06": 5.28}, "lattice_constants_A": {"r²SCAN+rVV10": [5.136, 5.325, 4.968], "r²SCAN": [5.158, 5.334, 4.983], "PBEsol": [5.134, 5.327, 4.963], "LDA": [5.082, 5.288, 4.919]}, "what_explains_them_in_r²SCAN+rVV10": {"angles_deg": [91.0, 95.9, 91.1], "volume_per_cation_site_A3": 33.78, "density_g_per_cm3": 10.111, "by_element": {"Ca": {"coordination": 5.9, "bond_A": 2.282, "bader_charge_e": 1.57, "mean_born_charge_e": 2.58, "shift_against_O_pm_per_MV_per_cm": 0.62}, "Hf": {"coordination": 6.6, "bond_A": 2.126, "bader_charge_e": 2.72, "mean_born_charge_e": 5.12, "shift_against_O_pm_per_MV_per_cm": 0.54}, "O": {"coordination": 3.4, "bond_A": 2.127, "bader_charge_e": -1.36, "mean_born_charge_e": -2.56}}, "mean_stress_in_the_plane_GPa": 0.5, "vacancies'_and_guest_anions'_sites": [{"what": "anion vacancy", "bonded_sites": ["Ca", "Hf", "Hf"], "nearest_dopant_A": 2.0}], "effective_polar_frequency_per_cm": 333, "ions'_part_of_the_permittivity_33": {"linear": 14.6, "between fields of ±1 MV/cm": 14.6}}}}, "changes": {"from": "HfO2 with Ca on 3.12% of the cation sites and compensating vacancies on 1.56% of the O sites, as a (111) film at 0% biaxial strain", "the polar phase's static permittivity normal to the film": {"r²SCAN+rVV10": 3.3, "r²SCAN": 2.9, "PBEsol": 3.6, "LDA": 3.3, "methods_agree_on_the_sign": "yes"}, "the polar phase's e33, in C/m²": {"r²SCAN+rVV10": -0.12, "r²SCAN": -0.96, "PBEsol": -0.17, "LDA": 0.26, "methods_agree_on_the_sign": "no"}, "the polar phase's d33 with its plane clamped, in pm/V": {"r²SCAN+rVV10": 5.17, "r²SCAN": 3.45, "PBEsol": 5.91, "LDA": 5.18, "methods_agree_on_the_sign": "yes"}, "the tetragonal phase's static permittivity normal to the film, with its fourfold axis at about 55° to the film's normal": {"r²SCAN+rVV10": -12.6, "r²SCAN": -11.9, "PBEsol": -12.8, "LDA": -14.3, "methods_agree_on_the_sign": "yes", "note": "In at least one method the other case's tetragonal cell is far from its pure phase."}}, "r²SCAN+rVV10_structure_of_the_polar_phase": {"cell_A": [[10.602, -0.175, -0.217], [-0.182, 10.169, -0.217], [-0.182, -0.175, 10.213]], "fractional_positions": {"Ca": "0.9920 0.9932 0.9989", "Hf": "0.9823 0.9873 0.5041; 0.0144 0.7596 0.7510; 0.0141 0.7561 0.2443; 0.9814 0.4900 0.9932; 0.9809 0.4936 0.5038; 0.0143 0.2578 0.7448; 0.9993 0.2647 0.2619; 0.7690 0.9948 0.7530; 0.7703 0.9952 0.2528; 0.7384 0.7635 0.0021; 0.7327 0.7590 0.5024; 0.7634 0.4957 0.7503; 0.7674 0.5006 0.2481; 0.7355 0.2580 0.0028; 0.7318 0.2542 0.5023; 0.4863 0.9863 0.0012; 0.4815 0.9873 0.5020; 0.5161 0.7563 0.7476; 0.5137 0.7558 0.2487; 0.4891 0.4930 0.9990; 0.4815 0.4880 0.4978; 0.5148 0.2555 0.7471; 0.5153 0.2548 0.2483; 0.2650 0.9888 0.7554; 0.2641 0.9933 0.2542; 0.2366 0.7562 0.0008; 0.2318 0.7565 0.5004; 0.2677 0.4979 0.7465; 0.2640 0.4912 0.2456; 0.2523 0.2614 0.9899; 0.2330 0.2541 0.4991", "O": "0.8596 0.8554 0.8716; 0.8855 0.8586 0.6275; 0.8560 0.8624 0.3805; 0.8798 0.8542 0.1342; 0.9325 0.5940 0.8262; 0.8171 0.5943 0.5754; 0.9314 0.5975 0.3311; 0.8191 0.5963 0.0737; 0.8560 0.3606 0.8750; 0.8855 0.3601 0.6252; 0.8570 0.3590 0.3737; 0.8921 0.3705 0.1276; 0.9260 0.1043 0.8176; 0.8159 0.0923 0.5740; 0.9317 0.0967 0.3374; 0.8345 0.1188 0.0984; 0.6123 0.8930 0.8778; 0.6341 0.8923 0.6264; 0.6076 0.8908 0.3779; 0.6366 0.8988 0.1247; 0.6800 0.6570 0.8231; 0.5685 0.6563 0.5730; 0.6792 0.6582 0.3231; 0.5713 0.6605 0.0756; 0.6110 0.3930 0.8749; 0.6347 0.3911 0.6248; 0.6084 0.3914 0.3763; 0.6397 0.3929 0.1244; 0.6769 0.1545 0.8287; 0.5695 0.1554 0.5766; 0.6777 0.1558 0.3256; 0.5693 0.1570 0.0753; 0.3653 0.8561 0.8760; 0.3844 0.8595 0.6279; 0.3575 0.8578 0.3763; 0.3892 0.8601 0.1264; 0.4340 0.5959 0.8275; 0.3194 0.5950 0.5758; 0.4296 0.5920 0.3238; 0.3180 0.5873 0.0732; 0.3642 0.3615 0.8683; 0.3868 0.3575 0.6214; 0.3538 0.3587 0.3705; 0.3941 0.3603 0.1214; 0.4266 0.0992 0.8342; 0.3173 0.0940 0.5773; 0.4296 0.0962 0.3298; 0.3049 0.0940 0.0780; 0.1251 0.8831 0.8723; 0.1336 0.8942 0.6245; 0.1079 0.8884 0.3780; 0.1428 0.8799 0.1318; 0.1799 0.6509 0.8254; 0.0704 0.6578 0.5780; 0.1815 0.6511 0.3259; 0.0759 0.6452 0.0804; 0.1140 0.3900 0.8789; 0.1369 0.3928 0.6238; 0.1054 0.3944 0.3772; 0.1367 0.3465 0.1260; 0.1739 0.1499 0.8332; 0.0705 0.1584 0.5750; 0.1710 0.1534 0.3194"}}, "notes_on_the_results": {"doubts": ["The methods disagree widely on the polar phase's e33, in C/m²: from -2.13 to -1.1.", "In every method the tetragonal cell has distorted with the cell's own period, and only 15% of the Hf and Zr that could have eight bonds keep them. That can halve its permittivity."]}, "run_times": ["one phase's search with PET-MAD, and its r²SCAN+rVV10 relaxations in our DFT code, 6 runs (95 atoms): 601 to 2,834 s each on 4 vCPUs (AMD EPYC).", "one phase's r²SCAN+rVV10 relaxations in our DFT code as a clamped film, with starts and steps from PET-MAD, 3 runs (95 atoms): 184 to 833 s each on 8 vCPUs (AMD EPYC).", "r²SCAN+rVV10 relaxations and responses to fields and strains, for 3 phases, in our DFT code (95 atoms): 3,096 s on 16 vCPUs (AMD EPYC).", "the phases relaxed again in r²SCAN, in our DFT code, with steps from PET-MAD (95 atoms): 162 s on 8 vCPUs (AMD EPYC).", "r²SCAN relaxations and responses to fields and strains, for 3 phases, in our DFT code (95 atoms): 1,600 s on 16 vCPUs (AMD EPYC).", "the phases relaxed again in PBEsol, in our DFT code, with steps from PET-MAD (95 atoms): 124 s on 8 vCPUs (AMD EPYC).", "PBEsol relaxations and responses to fields and strains, for 3 phases, in our DFT code (95 atoms): 1,332 s on 16 vCPUs (AMD EPYC).", "the phases relaxed again in LDA, in our DFT code, with steps from PET-MAD (95 atoms): 198 s on 8 vCPUs (AMD EPYC).", "LDA relaxations and responses to fields and strains, for 3 phases, in our DFT code (95 atoms): 1,142 s on 16 vCPUs (AMD EPYC).", "HSE06 single points in our DFT code, with a search for lower electronic states (95 atoms): 5,085 s on 16 vCPUs (Intel Xeon)."]}